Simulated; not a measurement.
{"formula": "La3Rh2Cu2Ge2Si2", "space_group": "Immm", "property": "orbital make-up of the electronic states", "method": {"name": "r²SCAN, with Löwdin's projections of the states", "program": "our DFT code", "known_error": "In our tests on 61 crystals, our DFT code and VASP agreed within 0.05 eV on a centre and 1 point on a share nine times in ten, but another choice of orbitals often changes a share by 10 to 60% of itself, and typically moves a centre by 0.1 eV, or by 0.3 for an early metal's d and 0.7 for a metal's p."}, "notes": ["Our DFT code projects the states on free atoms' orbitals, made orthogonal by Löwdin's method, and our own script averages over energy, so counts and shares are approximate.", "A shell's centre is the mean energy of the middle 80% of its filled states, over all its element's atoms, and its marks are the means around their 10% and 90% points. Its count includes its share of the bonds, so a formally empty shell has one too.", "Energies are from the Fermi level, and states are counted down to −12 eV, or −17 for La 5d, Ge 4s, Ge 4p and Si 3p. A shell may have gaps between its marks, so its centre is a mean and needn't be a level. Weight in a distant band can pull a mark far out, and the centre too.", "Densities of states are of both spins, and are converged to about 5%, except beside narrow peaks and in dips. Those at the Fermi level are averaged over about 0.1 eV, so beside a steep edge they take in its tail.", "The rest of the states lies in shells that aren't named, such as most elements' outer s, or in no orbital, as between the atoms. Most metals' empty p shells aren't projected on, so their neighbours' counts and shares take in part of that weight.", "The d shell of La is wide enough to take in part of the neighbours' states, so its weight in the filled states and at the Fermi level can be too high.", "The f shell of La is empty in the free atom, so its count is mixed in from other states, and its weight in the filled states and at the Fermi level depends much on the projection."], "structure": {"cell": {"a": 4.214, "b": 4.184, "c": 24.658}, "sites": [["La", "2a", 0, 0, 0], ["La", "4j", 0.5, 0, 0.3515], ["Rh", "4i", 0, 0, 0.2493], ["Cu", "4j", 0.5, 0, 0.1008], ["Ge", "4i", 0, 0, 0.4481], ["Si", "4j", 0.5, 0, 0.1995]], "relaxed_in": "r²SCAN", "starting_structure": "a calculated one from the Open Quantum Materials Database"}, "values": {"filled_shells": {"La 5d": {"electrons_per_atom": 2.2, "centre_eV": -2.46, "lower_mark_eV": -7.4, "upper_mark_eV": -0.3}, "La 4f": {"electrons_per_atom": 0.2, "centre_eV": -1.97, "lower_mark_eV": -5.2, "upper_mark_eV": -0.3}, "Rh 4d": {"electrons_per_atom": 8.3, "centre_eV": -3.29, "lower_mark_eV": -5.3, "upper_mark_eV": -1.7}, "Cu 3d": {"electrons_per_atom": 9.7, "centre_eV": -3.44, "lower_mark_eV": -4.1, "upper_mark_eV": -2.7}, "Ge 4s": {"electrons_per_atom": 1.3, "centre_eV": -8.56, "lower_mark_eV": -9.8, "upper_mark_eV": -4.7}, "Ge 4p": {"electrons_per_atom": 3.1, "centre_eV": -2.4, "lower_mark_eV": -5.5, "upper_mark_eV": -0.7}, "Si 3p": {"electrons_per_atom": 2.8, "centre_eV": -3.54, "lower_mark_eV": -5.4, "upper_mark_eV": -0.8}}, "states_at_the_fermi_level_per_eV_per_atom": 0.54, "mean_states_per_eV_per_atom_in_ranges_from_the_fermi_level": {"−1.5 to 0 eV": 0.53, "−0.3 to 0 eV": 0.48, "0 to 0.3 eV": 0.56, "0 to 1.5 eV": 0.51}, "shares_at_the_fermi_level_percent": {"La 5d": 49, "Rh 4d": 13, "Si 3p": 11, "Ge 4p": 8, "La 4f": 4, "Cu 3d": 4, "Ge 4s": 1, "the rest": 11}, "states_at_the_fermi_level_per_eV_per_atom_of_its_element": {"La 5d": 0.97, "La 4f": 0.075, "Rh 4d": 0.39, "Cu 3d": 0.11, "Ge 4s": 0.019, "Ge 4p": 0.24, "Si 3p": 0.32}}, "ground_state": {"method": "r²SCAN", "program": "our DFT code", "energy_above_hull_meV_per_atom": 15, "magnetic_order": "none"}, "notes_on_the_results": {"notes": ["Within 1.5 eV of the Fermi level the density of states, per eV and atom and averaged over about 0.1 eV, is highest (0.82) at +0.45 eV. Within 1.5 eV of the Fermi level it is lowest (0.28) at the upper end of that range."]}, "run_times": {"this_property": ["Our DFT code, r²SCAN single point with density of states (11 atoms, 9×9×9 k-mesh, 16×16×16 k-mesh for the density of states): 65 s on 16 vCPUs (AMD EPYC)."]}}